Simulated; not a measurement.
{"formula": "Cu2Si", "space_group": "Immm", "property": "electric field gradients and quadrupole couplings", "method": {"name": "r²SCAN", "program": "dft", "known_error": "In our tests on 74 crystals, 83 quadrupole couplings of various elements lay typically 10% from the measured ones, and within 25% four times in five, though small ones can be far off."}, "notes": ["The gradients are for atoms at rest. Vzz is the tensor's principal value of largest size. A coupling is the size of eQVzz/h, for the isotope's tabulated quadrupole moment Q (Stone, IAEA, INDC(NDS)-0833, 2021)."], "caution": "Some of these results are doubtful; see the notes after them.", "structure": {"cell": {"a": 2.734, "b": 3.537, "c": 7.402}, "sites": [["Cu", "4i", 0, 0, 0.3329], ["Si", "2a", 0, 0, 0]], "relaxed_in": "r²SCAN", "starting_structure": "a calculated one from the Alexandria database"}, "values": {"sites": {"Cu": {"Vzz_1e21_V_per_m2": -1.25, "asymmetry": 0.02, "Vzz_axis": "along c (along its bonds to Cu and Si)", "isotope": "63Cu", "quadrupole_coupling_size_MHz": 6.65, "highest_NQR_line_MHz": 3.32}, "Si": {"Vzz_1e21_V_per_m2": 2.63, "asymmetry": 0.87}}}, "ground_state": {"method": "r²SCAN", "program": "dft", "energy_above_hull_meV_per_atom": 101, "magnetic_order": "none"}, "notes_on_the_results": {"notes": ["By Löwdin's projections, Cu's d orbitals hold 9.72 electrons, and dxy + dx²−y² − (dxz + dyz)/2 − dz² is +0.02, with z along the axis of Vzz. These counts move charge from anions to cations, so they compare only between sites with like neighbours, and to about 0.03 electron. A positive imbalance makes Vzz more positive, but uneven p orbitals, which aren't counted, often outweigh it.", "At Si, a coarser mesh of k-points may change the gradient by up to a quarter, or by 0.04 × 10²¹ V/m² where it is small.", "Where the asymmetry is near 1, Vzz's sign and axis say little."]}, "run_times": {"this_property": ["r²SCAN single point with electric field gradients (3 atoms, 30,375 k-points): 19 s on 16 vCPUs (AMD EPYC).", "r²SCAN single point with electric field gradients (3 atoms, 10,800 k-points): 17 s on 4 vCPUs (AMD EPYC).", "r²SCAN single point (3 atoms, 6,000 k-points): 17 s on 4 vCPUs (AMD EPYC).", "Together these used 7.3 vCPU-minutes."]}}